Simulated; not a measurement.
{"series": "Fluorite oxides with 6 Al on cation sites and 3 anion vacancies, in a cell of 32 formula units, stress-free", "what_changes": "the host", "about": "These values are gathered from the members' own records, and the series may have further members that aren't given here. A pair of members is compared in the methods that have both. The methods disagree on it if two put it in opposite orders, each by more than any stated margin, and it's otherwise too close to tell if one is within that margin. Signs are counted likewise. A percentage is null where the mean size is within the margin. Agreement between methods doesn't show that they're right.", "quantities": [{"quantity": "the monoclinic (P2₁/c) phase's energy over the polar phase's, in meV per formula unit", "methods_and_checks": ["DFT, from structures that the learned potential PET-MAD proposed. Each semilocal functional has its own relaxations, and any other method is a single point on those of r²SCAN+rVV10. The nearest checks against measurements follow, for r²SCAN+rVV10. The tetragonal phase's energy over the monoclinic's at 0 K, against the heats of that change in hot HfO2 and ZrO2: 28% too high on 2 values (mark 30%); the change is 98% off. This missed our marks. Whether the dopants with which one lab found a high remanent polarisation (Y, La, Sr, Ba, Nd, Sm and Er) favour polar over monoclinic HfO2, at 6.25%, more than those with a low one (Al, Ga, In, Mg, Co and Ni): 42 of 42 pairs go the right way. This met our marks. The order within either group wasn't tested. Which way HfO2's phases move with more Y, Sr, Ba, Mg or Ce, against experiment: 5 of 6 go the right way. This met our marks. The wrong one is Mg's."], "members": [{"member": "Hf0.5Zr0.5O2", "note": "Its own record lists a doubt. In r²SCAN, the monoclinic phase distorted past our own limits for counting it as that phase.", "r²SCAN+rVV10": -64.8, "PBEsol": -72.3, "LDA": -67.0, "HSE06": -82.9}, {"member": "HfO2", "note": "Its own record lists a doubt. The cell that is listed as the polar phase is strongly distorted, and lies 30% of the way to the tetragonal phase.", "r²SCAN": -92.1, "PBEsol": -90.3, "LDA": -82.2, "HSE06": -101.7}, {"member": "ZrO2", "note": "Its own record lists a doubt. The cell that is listed as the polar phase is strongly distorted, and lies 33% of the way to the tetragonal phase.", "r²SCAN": -76.8, "PBEsol": -72.6, "LDA": -63.8, "HSE06": -87.3}]}, {"quantity": "the tetragonal (P4₂/nmc) phase's energy over the polar phase's, in meV per formula unit", "methods_and_checks": ["DFT, from structures that the learned potential PET-MAD proposed. Each semilocal functional has its own relaxations, and any other method is a single point on those of r²SCAN+rVV10. The nearest checks against measurements follow, for r²SCAN+rVV10. The tetragonal phase's energy over the monoclinic's at 0 K, against the heats of that change in hot HfO2 and ZrO2: 28% too high on 2 values (mark 30%); the change is 98% off. This missed our marks. Whether the dopants with which one lab found a high remanent polarisation (Y, La, Sr, Ba, Nd, Sm and Er) favour polar over monoclinic HfO2, at 6.25%, more than those with a low one (Al, Ga, In, Mg, Co and Ni): 42 of 42 pairs go the right way. This met our marks. The order within either group wasn't tested. Which way HfO2's phases move with more Y, Sr, Ba, Mg or Ce, against experiment: 5 of 6 go the right way. This met our marks. The wrong one is Mg's."], "members": [{"member": "Hf0.5Zr0.5O2", "note": "Its own record lists a doubt. The cell that is listed as tetragonal is so only on average. It has distorted with the cell's own period, and only 49% of the Hf and Zr that could have eight bonds keep them. An undistorted tetragonal phase would lie higher.", "r²SCAN+rVV10": -72.4, "r²SCAN": -69.6, "PBEsol": -65.9, "LDA": -73.7, "HSE06": -69.9}, {"member": "HfO2", "note": "Its own record lists a doubt. The cell that is listed as the polar phase is strongly distorted, and lies 30% of the way to the tetragonal phase. The cell that is listed as tetragonal is so only on average. It has distorted with the cell's own period, and only 55% of the Hf and Zr that could have eight bonds keep them. An undistorted tetragonal phase would lie higher.", "r²SCAN": -75.1, "PBEsol": -73.3, "LDA": -78.5, "HSE06": -79.0}, {"member": "ZrO2", "note": "Its own record lists a doubt. The cell that is listed as the polar phase is strongly distorted, and lies 33% of the way to the tetragonal phase. The cell that is listed as tetragonal is so only on average. It has distorted with the cell's own period, and only 55% of the Hf and Zr that could have eight bonds keep them. An undistorted tetragonal phase would lie higher.", "r²SCAN": -84.4, "PBEsol": -81.5, "LDA": -89.0, "HSE06": -85.0}]}, {"quantity": "the polar phase's gap, in eV", "methods_and_checks": ["DFT, from structures that the learned potential PET-MAD proposed. Each semilocal functional has its own relaxations, and any other method is a single point on those of r²SCAN+rVV10. The gap counts a defect's level. The nearest checks against measurements follow. The HSE06 gap, against a film of Hf0.5Zr0.5O2: 6% too high on 1 value (mark 10%). This met our marks."], "members": [{"member": "Hf0.5Zr0.5O2", "r²SCAN+rVV10": 4.32, "r²SCAN": 4.33, "PBEsol": 3.83, "LDA": 3.83, "HSE06": 5.47}, {"member": "HfO2", "note": "Its own record lists a doubt. The cell that is listed as the polar phase is strongly distorted, and lies 30% of the way to the tetragonal phase.", "r²SCAN+rVV10": 4.42, "r²SCAN": 4.48, "PBEsol": 3.89, "LDA": 3.88, "HSE06": 5.53}, {"member": "ZrO2", "note": "Its own record lists a doubt. The cell that is listed as the polar phase is strongly distorted, and lies 33% of the way to the tetragonal phase.", "r²SCAN+rVV10": 4.03, "r²SCAN": 4.05, "PBEsol": 3.6, "LDA": 3.58, "HSE06": 5.15}], "agreement": {"margin": 0.03, "all methods": {"on_each_member's_sign": {"agree": 3, "disagree": 0}, "on_each_pair's_order": {"agree": 3, "disagree": 0}}, "r²SCAN against r²SCAN+rVV10": {"on_each_member's_sign": {"agree": 3, "disagree": 0}, "on_each_pair's_order": {"agree": 3, "disagree": 0}, "mean_difference": 0.03, "mean_absolute_difference_as_percent_of_the_mean_size": 0.7, "mean_absolute_difference_in_changes_between_members_as_percent_of_their_mean_size": 12.8}, "PBEsol against r²SCAN+rVV10": {"on_each_member's_sign": {"agree": 3, "disagree": 0}, "on_each_pair's_order": {"agree": 3, "disagree": 0}, "mean_difference": -0.483, "mean_absolute_difference_as_percent_of_the_mean_size": 11.4, "mean_absolute_difference_in_changes_between_members_as_percent_of_their_mean_size": 25.6}, "LDA against r²SCAN+rVV10": {"on_each_member's_sign": {"agree": 3, "disagree": 0}, "on_each_pair's_order": {"agree": 3, "disagree": 0}, "mean_difference": -0.493, "mean_absolute_difference_as_percent_of_the_mean_size": 11.6, "mean_absolute_difference_in_changes_between_members_as_percent_of_their_mean_size": 23.1}, "HSE06 against r²SCAN+rVV10": {"on_each_member's_sign": {"agree": 3, "disagree": 0}, "on_each_pair's_order": {"agree": 3, "disagree": 0}, "mean_difference": 1.13, "mean_absolute_difference_as_percent_of_the_mean_size": 26.5, "mean_absolute_difference_in_changes_between_members_as_percent_of_their_mean_size": 10.3}}}]}